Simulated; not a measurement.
{"formula": "Ga2SbAs", "space_group": "I-42d", "property": "point defect", "of": {"defect": "Tb on Ga's site"}, "method": {"name": "HSE06 supercell at one k-point, with the atoms held where r²SCAN+rVV10 left them after a search in PBEsol, and corrected for its size, with the 4f electrons of Tb held in the core, as many as Tb³⁺ has", "program": "VASP 6.6.1, with our DFT code for the band gap and the permittivities, and pydefect 0.10.1 for the correction", "known_error": "This sort of defect wasn't checked systematically, but donors' levels deeper than 0.1 eV were 0.3 eV from measured ones on average, and anion vacancies' 0.5 eV; any level at which the 4f shell of Tb gains or loses an electron is missing, and so is any charge that needs one."}, "notes": ["Charges from +2 to −4 were calculated, in a supercell of 48 atoms whose images lie 11.0 Å apart. There, at one mean-value k-point, away from Γ, VASP relaxed 21 defect structures with PBEsol, and then, with r²SCAN+rVV10, the best at each charge that the defect held. A relaxation stops, often at its first step in the second functional, once it is predicted to gain under 4 meV more in the first or 8 meV in the second, and that gain is counted. One that runs out of steps may have up to 50 meV left. The size correction (after Kumagai and Oba) uses a static permittivity of 15.0 to 15.2 by axis.", "The 4f electrons of Tb are held in the core, so any band edge, level or trapping that they would bring is left out.", "An electron that might trap itself beside it wasn't sought. Only the nearest neighbours are listed, so longer bonds may be left out.", "The remaining notes are on the crystal's structure and ground state.", "Without spin–orbit coupling, a narrow gap in r²SCAN+rVV10 of a compound of Sb, Te, Hg or Tl can be too wide as well as too narrow.", "With spin–orbit coupling a gap in r²SCAN+rVV10 is usually too narrow, so it needn't be nearer the real one than the gap without."], "structure": {"cell": {"a": 5.88, "c": 11.717}, "sites": [["Ga", "8d", 0.2749, 0.25, 0.125], ["Sb", "4a", 0, 0, 0], ["As", "4b", 0, 0, 0.5]], "relaxed_in": "r²SCAN+rVV10", "starting_structure": "a calculated one from the Alexandria database"}, "values": {"host_band_gap_eV": 1.07, "stable_charges": [0], "transition_levels": []}, "ground_state": {"method": "r²SCAN+rVV10", "program": "our DFT code", "energy_above_hull_meV_per_atom": 17, "magnetic_order": "none"}, "notes_on_the_results": {"notes": ["VASP then ran HSE06 on one of the defect's structures and on the perfect cell, with the atoms held. Those are the states that were stable in r²SCAN or might become so, and the hybrid hasn't tested any other charge. The valence-band top is the perfect cell's highest level, moved by r²SCAN's step from its k-point to the true top, and the gap of 1.1 eV is HSE06's by our DFT code. These values leave out spin–orbit coupling, which narrows the ground state's gap by 0.15 eV.", "The defect is neutral at every Fermi level, with no level found in the gap. No positive state was found to be stable in the gap. No negative state was found to be stable in the gap.", "Counting from the valence-band top, the study from r²SCAN+rVV10's energies, in the same gap, has no level in the gap.", "At a charge of 0, it has 2 As at 2.70 Å, 2 Sb at 2.87 to 3.33 Å and 1 Ga at 3.15 Å, where Ga had 2 As at 2.46 Å and 2 Sb at 2.63 Å, and lies 1.2 Å off the site."]}, "run_times": {"this_property": ["Our DFT code, r²SCAN single point, 2 runs (8 atoms): 12 s (200 k-points) and 13 s (75 k-points) on 4 vCPUs.", "Our DFT code, r²SCAN single point with band energies, 3 runs (8 atoms): from 8 s (5×5×5 k-mesh, bands at 4 k-points) to 15 s (147 k-points, bands at 3 k-points) on 4 vCPUs (Intel Xeon), summing to 37 s.", "Our DFT code, HSE06 single point with band energies (8 atoms, 75 k-points, bands at 2 k-points): 61 s on 16 vCPUs (AMD EPYC).", "Our DFT code, r²SCAN DFPT Γ-point phonons, permittivity and Born charges with their ground state (8 atoms, 200 k-points, further k-points of its own for the field's response): 78 s on 16 vCPUs (AMD EPYC).", "pydefect, finite-size charge corrections, 24 runs: 2 to 3 s each on 4 vCPUs, summing to 54 s.", "Its runs, timed or not, include those on the perfect crystal, and the semilocal search for the defect's structures."]}}